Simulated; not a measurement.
{"formula": "CePtAl5", "space_group": "P4/mmm", "property": "Bader charges", "method": {"name": "r²SCAN, with Bader's analysis of the density", "program": "our DFT code", "known_error": "In our tests on over 100 crystals, our DFT code's and VASP's mean charges of an element differed by 0.01 e in the median, and by about 0.3 e at most, in perchlorates, where our DFT code's match a calculation with all the electrons."}, "notes": ["Sites are numbered by element in the order of the structure's list, and are given only where an element's atoms differ by 0.05 e or more.", "A Bader charge is not an oxidation state: in a salt it's usually smaller, and in an alloy it also counts how the atoms share the space.", "Our own script averages the atoms' charges, and gives any maximum of the density on a bond between two like atoms of a non-metal or metalloid to those atoms.", "Electrons between the atoms, as in an electride, count as an atom's unless the density has a maximum there.", "The values leave out spin–orbit coupling.", "The remaining notes are on the crystal's structure and ground state.", "r²SCAN leaves the 4f electron of trivalent Ce at the Fermi level, which can make an insulator a metal. A partly filled 4f shell has several states in r²SCAN, and a calculation can end in one that is up to 0.1 eV per atom above the lowest.", "r²SCAN can give a metal moments that are too large, or that the real one lacks, and can choose the wrong order."], "structure": {"cell": {"a": 4.344, "c": 6.954}, "sites": [["Ce", "1a", 0, 0, 0], ["Pt", "1b", 0, 0, 0.5], ["Al", "1c", 0.5, 0.5, 0], ["Al", "4i", 0, 0.5, 0.3016]], "relaxed_in": "r²SCAN", "starting_structure": "a calculated one from the Alexandria database"}, "values": {"mean_charges_e": {"Ce": 0.88, "Pt": -4.53, "Al": 0.73}, "charges_of_unlike_sites_e": {"Al1": -0.19, "Al2": 0.96}, "mean_basin_volumes_Å3": {"Ce": 20.6, "Pt": 39.9, "Al": 14.1}}, "ground_state": {"method": "r²SCAN", "program": "our DFT code", "energy_above_hull_meV_per_atom": 47, "magnetic_order": "antiferromagnetic"}, "run_times": {"this_property": ["Our DFT code, r²SCAN single point with Bader charges (14 atoms, 400 k-points, spin-polarised): 28 s on 16 vCPUs (AMD EPYC)."]}}